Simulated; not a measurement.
{"what": "Modifying a surface, as before an etch: added HBr, on bare rutile TiO₂(110)", "coverage": "9 HBr molecules in the cell, which is 7.8 per nm², or 3/2 for each (1×1) cell of the unreconstructed face", "series": "The coverage changes, through 1, 2, 3, 4, 6 and 9 in the cell.", "method": "Plane-wave PAW DFT in our DFT code, with a smooth cutoff centred on 570 eV, a Γ-centred 2×2 mesh, a dipole correction, and Gaussian smearing of 0.02 eV, extrapolated to zero. Slabs and gases were relaxed in r²SCAN+rVV10. RPBE, rev-vdW-DF2 and HSE06 are single points on the r²SCAN+rVV10 structures and lattice, and of those only rev-vdW-DF2 has dispersion. The cell keeps the untreated lattice, so a modified layer can be strained. Energies have no zero-point, thermal or spin–orbit terms, and none is a barrier. Each slab's energy had a search for lower electronic states, spin-polarised ones included (a lighter one in HSE06). Each gas is the lowest of a few shapes, in each functional's own lowest spin, which needn't be the measured ground state.", "starting_surface": "Ti₃₆H₁₂O₇₈, over 114.8 Å². The slab was cut from the bulk crystal, with 3 trilayers, of which the lowest is held. Its back has split water, which stands in for the crystal below. Binding on this face swings with the number of layers. On the bare slab, split water is bound about 0.1 eV (8%) more strongly than the mean for six and seven layers, and NH₃ within 2% of it. The slab's highest filled level lies in its lower half, about 0.3 eV inside the upper half's gap.", "search": "Basin hopping with short anneals, on the learned potentials PET-MAD-XS and PET-MAD-S (1.6), which have no spin, tried 23,587 structures, with the added atoms on the surface, in its bonds and beneath it. The lowest structures at a neighbouring coverage (after a further search) and with other added elements were also tried here, first on a learned potential. The structure shown was missed by this coverage's own search, and found by a further search from a neighbouring coverage's lowest. The surface's own atoms could move, but none was added or lost. A structure didn't count if a molecule had come off (but for a hydride that hydrogen bonds hold), if two like added atoms had bonded, if one lay among the held atoms, or if it stood over 6 Å above the starting top. DFT calculated 21 of them and relaxed 16, with PET-MAD-S choosing the optimiser's steps. The lowest in this cell needn't be the real surface's form, nor one that it can reach.", "known_errors": "This surface's values haven't been checked against measurements. On elemental metals, r²SCAN+rVV10 overbound 14 measured adatoms by a mean 12% of their bonds (0.41 eV), and RPBE erred by 5%. Against nine measured enthalpies of reactions among main-group gases, the bare electronic energies were off by a mean 2% (0.16 eV) in r²SCAN+rVV10, 8% in RPBE, 5% in rev-vdW-DF2 and 2% in HSE06. Against four of tungsten's fluorides, which also lack spin–orbit coupling, r²SCAN+rVV10 overbound by a mean 7% (0.9 eV). Removal energies haven't been checked against measurements, and aren't etch rates. They can jump by several eV between coverages, with how well the hole heals. Of about 1,600 whose remaining atoms another calculation also reached, a fifth were over 10% lower with the rest in its lowest known form. RPBE's removal energies can be far below the others'. In one test each on Si, TiN and HfO₂, relaxing the slabs in RPBE at its own volume raised them by 1, 5 and 19% (up to 0.65 eV), which closed under a fifth of that difference. A second search, twice as hard and from another seed, ended over 0.05 eV a cell above or below the first in 3 of 78 plain overlayers, and in 33 of 76 rebuilt layers. Those 33 differed by a median 3% of the mean reaction energy (0.04 eV), and four by over 10%. On the same structures and one k-point, VASP differed from our DFT code by a mean 0.7% in both 173 reaction energies (0.01 eV) and 100 removal energies (0.03 eV). Lower structures can still have been missed. A rebuilt layer's shift of levels depends on the structure that its search ended in, which all the methods share. In 76 such layers a second search moved it by a mean 22% (0.24 eV) in r²SCAN+rVV10, and by up to 2 eV, with a change of sign. It moved 78 plain overlayers' shifts by a mean 4%, and seven of those by 0.05 to 0.5 eV.", "lowest_structure_in_r²SCAN+rVV10": "Back bonds broken in the cell: 4. Added atoms that lie beneath a neighbour, other than H on N, O or a halogen: 0. Still whole: 2 of the 9 HBr. New bonds among the surface's own atoms: 2 Ti–O. Formed, and still on the surface: 2 H₂O (2 bonded to an atom of the surface).", "reaction_energies_eV (negative is downhill)": [{"reaction": "HBr(g) → HBr(surface, split or whole)", "mean_from_the_starting_surface": {"r²SCAN+rVV10": -0.88, "RPBE": -0.07, "rev-vdW-DF2": -0.74, "HSE06": -0.51}, "methods_on_its_sign": "they agree", "mean_from_6_to_9_in_the_cell": {"r²SCAN+rVV10": -0.31, "RPBE": 0.15, "rev-vdW-DF2": -0.28, "HSE06": -0.01}}], "taking_off_an_atom": {"about": "The energy to take one atom of the surface into the gas, alone or with ligands from within 5 Å. PET-MAD-S ranked up to 12 unlike atoms that have enough within that reach, mostly with only their own and the nearest others, and DFT relaxed what the easiest of those left behind. That had no further search, so each value is an upper bound on its reaction's energy in this cell. A lone atom was taken from a modified site. Bonds and moves are net changes, since a like atom can drop into the hole. Only these products were tried.", "from_this_surface": [{"leaves_as": "TiBr₄(g)", "its_unpaired_electrons_in_r²SCAN+rVV10": 0, "energy_eV": {"r²SCAN+rVV10": 2.53, "RPBE": -1.81, "rev-vdW-DF2": 1.86, "HSE06": 0.64}, "methods_on_the_sign": "they disagree, though the two with dispersion agree", "bonds_cut": {"Ti–O": 6, "Br–H": 2, "Ti–Br": 3}, "net_bonds_gained_by_the_rest": {"O–H": 1, "Br–H": 1, "Ti–Br": -1}, "its_ligands": "It had none of its 4 ligands, and took 4 from other atoms.", "atoms_tried": 12, "largest_move_of_the_rest_Å": 4.32, "with_the_rest_in_its_lowest_known_form": {"about": "Another calculation reached a lower structure of the remaining atoms, by taking TiBr₄ off the surface with added HBr (9 in the cell), in another structure of that surface. Getting there from this one may take several hops, which weren't calculated.", "energy_eV": {"r²SCAN+rVV10": 2.25, "RPBE": -1.52, "rev-vdW-DF2": 1.75, "HSE06": 0.43}}}, {"leaves_as": "H₂O(g)", "its_unpaired_electrons_in_r²SCAN+rVV10": 0, "energy_eV": {"r²SCAN+rVV10": 0.78, "RPBE": 0.29, "rev-vdW-DF2": 0.7, "HSE06": 0.5}, "methods_on_the_sign": "they agree", "bonds_cut": {"Ti–O": 2, "O–H": 1}, "net_bonds_gained_by_the_rest": {"Ti–Br": 2}, "its_ligands": "It had 1 of its 2 ligands, and took 1 from other atoms.", "atoms_tried": 12, "largest_move_of_the_rest_Å": 4.5}]}, "the_modified_layer": {"about": "All in r²SCAN+rVV10, as means over each group. For the surface's own atoms, two numbers are the values before and after the modification. Bonds are judged by distance. A back bond joins two of the starting surface's atoms, other than H and terminal groups, and counts as broken once it's 25% longer or another atom has gone into it. ICOHP (more negative for a stronger covalent bond, and not a bond energy) and the bond order ICOBI come from our DFT code's own, still provisional projection, and compare only between bonds of the same elements. Bader's charges are left out where their basins are in doubt. Löwdin's depend on the projection, and show only trends.", "added_atoms": [{"atoms": "4 Br, bonded to 1 Ti", "height_over_those_Å": 2.5, "Bader_charge_e": -0.5, "Löwdin_charge_e": -0.26, "Br–Ti": {"length_Å": 2.516, "range_Å": [2.46, 2.65], "ICOHP_eV": -3.33, "ICOBI": 0.76}}, {"atoms": "2 Br, bonded to 1 H", "height_over_those_Å": 0.18, "Bader_charge_e": -0.32, "Löwdin_charge_e": -0.18, "Br–H": {"length_Å": 1.538, "range_Å": [1.49, 1.59], "ICOHP_eV": -5.43, "ICOBI": 0.7}}, {"atoms": "2 Br, bonded to 2 Ti", "height_over_those_Å": 2.05, "Bader_charge_e": -0.49, "Löwdin_charge_e": -0.16, "Br–Ti": {"length_Å": 2.56, "range_Å": [2.53, 2.58], "ICOHP_eV": -2.75, "ICOBI": 0.55}}, {"atoms": "1 Br, held by hydrogen bonds alone", "Bader_charge_e": -0.48, "Löwdin_charge_e": -0.34}, {"atoms": "7 H, bonded to 1 O", "height_over_those_Å": 0.7, "Bader_charge_e": 0.62, "Löwdin_charge_e": 0.37, "H–O": {"length_Å": 0.998, "range_Å": [0.99, 1.05], "ICOHP_eV": -8.49, "ICOBI": 0.66}}, {"atoms": "2 H, bonded to 1 Br", "height_over_those_Å": -0.18, "Bader_charge_e": 0.26, "Löwdin_charge_e": 0.17, "H–Br": {"length_Å": 1.538, "range_Å": [1.49, 1.59], "ICOHP_eV": -5.43, "ICOBI": 0.7}}], "lowest_and_highest_added_atom_over_the_starting_top_Å": [0.66, 4.08], "mean_distance_to_the_nearest_like_added_atom_Å": {"Br": 3.39, "H": 2.3}, "the_surface's_atoms": [{"atoms": "3 O, bonded to 1 H of the added atoms", "rise_Å": -0.04, "Bader_charge_e": [-1.04, -1.21], "change_of_Löwdin_charge_e": -0.08, "back_bonds_an_atom": {"before": 2.0, "kept": 2.0}, "kept_back_bonds": {"to": "Ti", "length_Å": [1.817, 1.947], "ICOHP_eV": [-6.06, -4.17], "ICOBI": [0.989, 0.599]}}, {"atoms": "2 O, bonded to 2 H of the added atoms", "rise_Å": 0.62, "Bader_charge_e": [-1.04, -1.25], "change_of_Löwdin_charge_e": -0.07, "back_bonds_an_atom": {"before": 2.0, "kept": 0.0, "broken": 2.0, "new": {"Ti": 1.0}}}, {"atoms": "8 Ti, bonded to 1 Br of the added atoms", "rise_Å": -0.02, "Bader_charge_e": [2.33, 2.3], "change_of_Löwdin_charge_e": -0.08, "back_bonds_an_atom": {"before": 5.5, "kept": 5.0, "broken": 0.5}, "kept_back_bonds": {"to": "O", "length_Å": [1.961, 1.952], "ICOHP_eV": [-4.24, -4.22], "ICOBI": [0.636, 0.617]}}], "broken_back_bonds_in_the_cell": 4, "held_by_hydrogen_bonds_alone": {"Br⁻": 1, "HBr": 2}}, "levels_eV": {"about": "The edges are the highest filled and lowest empty levels on the mesh, from the vacuum over the top face. The whole slab's are often states of its untreated back, so the upper half's take only levels with a third or more of their weight above about the starting slab's middle, and can jump by 1 eV or more as a level crosses that share. They are a thin slab's, which may be surface states, and aren't the bulk's ionisation energy or electron affinity.", "edges": {"r²SCAN+rVV10": {"before": {"whole_slab": [-7.53, -5.29], "upper_half": [-7.93, -5.29]}, "after": {"whole_slab": [-7.44, -6.61], "upper_half": [-7.44, -6.43]}}, "HSE06": {"before": {"whole_slab": [-8.27, -4.87], "upper_half": [-8.65, -4.87]}, "after": {"whole_slab": [-7.92, -6.33], "upper_half": [-7.92, -6.15]}}}, "rise_of_the_vacuum_level_over_the_held_atoms'_potential": {"r²SCAN+rVV10": 1.39, "RPBE": 1.38, "rev-vdW-DF2": 1.19, "HSE06": 1.52}}, "other_structures": {"others_that_r²SCAN+rVV10_relaxed_to_within_0.01_to_0.2_eV_a_cell": 3, "some_with_other_sites_or_bonds (which needn't be the next lowest)": [{"r²SCAN+rVV10_energy_above_this_one_eV_a_cell": 0.69, "added_atoms": "5 H bonded to 1 O; 4 Br bonded to 1 H; 4 Br bonded to 1 Ti; 4 H bonded to 1 Br; 1 Br held by hydrogen bonds alone. Broken bonds of the surface's own: 0."}, {"r²SCAN+rVV10_energy_above_this_one_eV_a_cell": 0.7, "added_atoms": "6 Br bonded to 1 Ti; 6 H bonded to 1 O; 3 Br bonded to 1 H; 3 H bonded to 1 Br. Broken bonds of the surface's own: 0."}, {"r²SCAN+rVV10_energy_above_this_one_eV_a_cell": 0.9, "added_atoms": "5 H bonded to 1 O; 4 Br bonded to 1 H; 4 Br bonded to 1 Ti; 4 H bonded to 1 Br; 1 Br held by hydrogen bonds alone. Broken bonds of the surface's own: 2."}]}, "structure": {"about": "Relaxed in r²SCAN+rVV10, in Cartesian Å, and without its 84 deepest atoms.", "cell": [[10.972, 0.0, 0.0], [3.312, 10.46, 0.0], [0.0, 0.0, 30.0]], "added": ["Br 7.46 5.30 16.16", "H 8.15 4.02 15.52", "H 5.81 6.40 15.39", "Br 4.70 7.34 15.11", "Br 9.11 2.53 14.98", "Br 12.25 8.46 13.38", "Br 2.48 1.44 13.35", "Br 4.70 3.75 13.34", "Br 9.30 7.17 13.33", "H 7.83 5.68 13.27", "H 6.53 4.68 13.24", "H 0.64 0.52 13.22", "H 13.61 9.98 13.22", "H 9.07 2.61 13.08", "H 5.18 7.69 13.03", "Br 6.72 0.84 12.82", "Br 11.48 4.37 12.81", "H 2.51 6.74 12.73"], "others": ["O 7.26 5.10 12.71", "O 10.87 0.14 12.69", "O 5.22 7.82 12.05", "O 2.91 6.18 12.03", "O 9.08 2.61 12.03", "O 7.59 9.55 11.99", "Ti 9.53 6.98 10.89", "Ti 2.40 1.72 10.88", "Ti 4.79 3.48 10.88", "Ti 6.48 8.73 10.87", "O 2.82 3.62 10.83", "O 4.36 1.60 10.82", "O 11.47 6.79 10.81", "O 10.01 8.88 10.81", "Ti 8.71 10.38 10.81", "O 6.70 3.30 10.78", "O 9.01 0.12 10.78", "O 11.46 1.92 10.77", "O 9.13 5.09 10.77", "Ti 10.23 3.42 10.77", "Ti 7.90 1.72 10.77", "Ti 11.93 8.70 10.76", "O 7.58 7.09 10.75", "O 5.24 10.29 10.75", "O 5.24 5.39 10.74", "Ti 1.72 5.24 10.74", "O 2.92 8.57 10.72", "Ti 4.11 6.94 10.69", "Ti 7.19 5.21 10.68", "Ti 3.34 10.42 10.67", "O 11.47 4.37 9.58", "O 6.68 0.86 9.57", "O 9.07 2.60 9.52", "O 2.87 6.07 9.50", "O 7.62 9.57 9.49", "O 5.24 7.84 9.48", "O 2.41 1.72 8.83", "O 4.77 3.50 8.82", "O 11.93 8.69 8.82", "O 9.53 6.99 8.82", "O 7.18 5.20 8.79", "O 10.97 0.02 8.79"]}, "run_times": ["r²SCAN+rVV10 relaxation of the starting surface in our DFT code, with other functionals' single points (126 atoms): 2,396 s on 16 vCPUs (Intel Xeon).", "r²SCAN+rVV10 relaxations of a gas in our DFT code, with other functionals' single points, 3 runs (2 to 5 atoms): 189 to 800 s each on 8 vCPUs (AMD EPYC).", "relaxations with the treatment undone, on the learned potential PET-MAD-S (1.6): 31 s on 16 vCPUs (AMD EPYC 9755).", "HSE06 single points in our DFT code, from r²SCAN+rVV10's states (126 atoms): 1,237 s on 32 vCPUs (Intel Xeon).", "basin hopping on the learned potentials PET-MAD-XS and PET-MAD-S (1.6), 3 runs (144 atoms): 4,701 to 9,587 s each on 16 vCPUs (AMD EPYC).", "r²SCAN+rVV10 relaxations of a coverage's candidates in our DFT code, with other functionals' single points, 3 runs (144 atoms): 3,837 to 8,508 s each on 16 vCPUs (Intel Xeon, Intel Xeon Platinum 8375C, Intel Xeon Platinum 8488C).", "relaxations with a learned potential, and not DFT, 2 runs (144 atoms): 2 s each on one shared H100.", "r²SCAN+rVV10 relaxations of the surfaces that products leave behind, in our DFT code, with other functionals' single points (141 atoms): 4,232 s on 16 vCPUs (Intel Xeon 6975P-C).", "HSE06 single points in our DFT code, from r²SCAN+rVV10's states (144 atoms): 121 s on one H100."]}